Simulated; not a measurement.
{"formula": "Rb2VCl4F", "space_group": "P4/mmm", "property": "magnetic ground state among collinear orders", "method": {"name": "r²SCAN+U+rVV10 (U = 1 eV on V)", "program": "dft", "known_error": "On oxides and halides with a U in our tests, it told rightly whether a magnet has a net moment or is an antiferromagnet in 158 of 184, missed measured ordered moments by 0.3 μB on average, and gave an order to 10 of 11 that really have none. Its competing phases and elements may have used any of our builds. Put on one zero, their energies agreed within 0.13 meV per atom in nine of ten, but about one magnetic run in fifty ended in another state."}, "notes": ["The moments are spins alone, and a site's is that within a sphere whose radius is about 0.4 of its atom's shortest bond.", "In our tests on five chlorides and bromides, the gap in r²SCAN with a U was up to 1.5 eV too narrow. We have tested no fluoride, whose gap may be several eV too narrow."], "caution": "Some of these results are doubtful; see the notes after them.", "structure": {"cell": {"a": 7.422, "c": 3.971}, "sites": [["Rb", "2e", 0, 0.5, 0.5], ["V", "1a", 0, 0, 0], ["Cl", "4j", 0.2276, 0.2276, 0], ["F", "1b", 0, 0, 0.5]], "relaxed_in": "r²SCAN+U+rVV10 (U = 1 eV on V)", "starting_structure": "a calculated one, made by putting other elements into a structure from the Materials Project or the Crystallography Open Database and relaxing it with the learned potential PET-OMat"}, "values": {"magnetic_order": "antiferromagnetic", "kind_of_order_is_decided_in_this_method": true, "net_moment_μB_per_formula_unit": 0.0, "site_moments_μB": {"V": [1.55, -1.55]}, "list_of_orders": [{"order": "the ground state's order (spins opposed in all of the V–V pairs at 3.98 Å and all at 7.42 Å)", "energy_meV_per_magnetic_atom": -7.4}, {"order": "spins opposed in all of the V–V pairs at 3.98 Å and half at 7.42 Å", "energy_meV_per_magnetic_atom": -7.3}, {"order": "spins opposed in all of the V–V pairs at 3.98 Å and none at 7.42 Å", "energy_meV_per_magnetic_atom": -7.2}, {"order": "spins opposed in none of the V–V pairs at 3.98 Å and all at 7.42 Å", "energy_meV_per_magnetic_atom": -0.3}, {"order": "parallel spins", "energy_meV_per_magnetic_atom": 0}]}, "ground_state": {"method": "r²SCAN+U+rVV10", "program": "dft", "energy_above_hull_meV_per_atom": 1}, "notes_on_the_results": {"notes": ["By their coarse meshes of k-points, the list's energies can be several meV off.", "Spins are opposed in all of the V–V pairs at 3.97 Å. The spins form alternating (111) layers, 3.2 Å apart. The pairs that F bridges at over 140° are V–F–V at 3.97 Å (180°), all opposed.", "This is the lowest state found from seven collinear starts. The list's distances and energies, per V, are from rougher runs with fewer k-points, on the structure relaxed from parallel spins. With the two compared states relaxed and with the full k-points, this state lies 7.5 meV per V below parallel spins. The list leaves out further states, from −0.2 up.", "The electrons with a U may settle in several states, and this is the lowest that a search found in this cell. The orbitals with a U have less symmetry than the starting structure, and the atoms were free to follow. A run that starts from free atoms' orbitals, with high parallel spins, ends instead in a metal. That lies 38 meV per atom above the lowest state that a search of the orbitals finds, with both on a starting guess that a learned potential had relaxed and DFT hadn't."]}}